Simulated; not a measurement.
{"formula": "ZnBe3O4", "space_group": "I-42m", "property": "second-order optical susceptibility", "method": {"name": "r²SCAN perturbation theory to third order, for the electrons at low frequency with the ions held", "program": "The DFT code for the response for the crystal's structure, with our own scripts for the figures over directions", "known_error": "In our tests on 17 crystals with gaps over 1.5 eV in r²SCAN, a main entry was typically 15% from the one measured with infrared light and at worst 3 times it, in NaNO₂, and small entries were far rougher."}, "notes": ["The response has local fields but no excitons, and keeps r²SCAN's own gap, which is about 5.2 eV on its k-mesh, though a mesh can miss the band edges.", "d is half of χ⁽²⁾, in Voigt's notation with x, y and z along a, b and c. Symmetry, and Kleinman's at low frequency, gives the entries that aren't listed, and all change sign in the inverted crystal.", "A powder's d is Kurtz and Perry's root mean square over orientations, which ignores phase matching. The largest d is a size, without its sign.", "Miller's ratio is the powder's d over the cube of the mean linear susceptibility.", "A direction in square brackets is a lattice vector's.", "r²SCAN can make the gap of an oxide of Zn far too narrow and the electrons' response too large, as in our tests it made ZnO's d₃₃ three times what Zu et al. (arXiv:2304.14532) measured.", "The remaining notes are on the crystal's structure and ground state.", "The gap in r²SCAN is typically 20 to 30% too narrow, by our tests."], "structure": {"cell": {"a": 4.021, "c": 7.839}, "sites": [["Zn", "2a", 0, 0, 0], ["Be", "2b", 0, 0, 0.5], ["Be", "4d", 0, 0.5, 0.25], ["O", "8i", 0.2209, 0.2209, 0.3631]], "relaxed_in": "r²SCAN", "starting_structure": "a calculated one from the Materials Project"}, "values": {"powder_d_pm_per_V": 0.12, "largest_d_with_pump_and_harmonic_polarised_alike_pm_per_V": 0.16, "light_polarised_for_that_d": "along [221]", "d_pm_per_V": {"d14": 0.14}, "refractive_indices_for_light_polarised": {"across c": 1.807, "along c": 1.803}, "miller_ratio_pm_per_V": 0.01}, "ground_state": {"method": "r²SCAN", "program": "dft", "energy_above_hull_meV_per_atom": 83, "magnetic_order": "none"}, "notes_on_the_results": {"notes": ["The structure was relaxed with older ones."]}, "run_times": {"this_property": ["r²SCAN DFPT Raman tensors and χ⁽²⁾ with their ground state (8 atoms, 4×4×4 k-mesh, further k-points of its own for the field's response): 17 s on 16 vCPUs (Intel Xeon)."]}}